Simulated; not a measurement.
{"formula": "CsAuSnSe3", "space_group": "C2/m", "property": "relaxed structure and formation energy", "method": {"name": "r²SCAN+rVV10", "program": "dft"}, "notes": ["A learned potential took the relaxation's first steps, and DFT finished it. No distortion of lower symmetry was looked for, except any that an order of spins or orbitals brings, so the crystal may be unstable against one.", "The values with spin–orbit coupling rest on a further run, with no atom moved. All the others leave it out.", "The hull is built from a list of measured and predicted phases of these elements, in the same method. Most of those were relaxed by a learned potential and then loosely by DFT, which in a few left the potential's cell as it was.", "In our tests the cohesive energies of 22 transition metals missed by 0.4 eV per atom on average, and a compound carries its elements' errors in proportion.", "A label such as Se1 counts that element's sites, in the structure's order.", "The formation energy is relative to bcc Cs, fcc Au, grey Sn and trigonal Se.", "Our list of phases has no other structure of this formula, so none was compared.", "The gap in r²SCAN+rVV10 is typically 20 to 30% too narrow, by our tests."], "values": {"formation_energy_eV_per_atom": -0.688, "energy_above_hull_meV_per_atom": 18, "cohesive_energy_eV_per_atom": 3.38, "band_gap_eV": 1.34, "gap_is_direct": false, "least_direct_gap_eV": 1.38, "density_g_per_cm3": 5.71, "volume_Å3_per_atom": 33.22, "magnetic_order": "none", "formation_energy_with_spin_orbit_eV_per_atom": -0.679, "band_gap_with_spin_orbit_eV": 1.3, "least_direct_gap_with_spin_orbit_eV": 1.34, "dimensions_of_bonding": 3, "is_polar": false, "nearest_neighbours_Å": {"Au–Se": 2.42, "Sn–Se": 2.52, "Cs–Au": 3.69}, "neighbours": {"Cs": "2 Au at 3.69 Å, 11 Se at 3.79 to 4.46 Å, 3 Sn (1 at 4.31 and 2 at 4.79 Å) and 1 Cs at 4.78 Å", "Au": "2 Se at 2.42 Å (176° apart), 1 Au at 3.30 Å, 2 Sn at 3.52 Å and 2 Cs at 3.69 Å", "Sn": "4 Se (2 at 2.52, 1 at 2.58 and 1 at 2.59 Å) [SnSe₄ tetrahedron, angles 97 to 120°]", "Se1": "2 Sn at 2.58 and 2.59 Å (83° apart) and 3 Cs (2 at 3.95 and 1 at 4.07 Å)", "Se2": "1 Au at 2.42 Å, 1 Sn at 2.52 Å (Au–Se–Sn 91°) and 4 Cs (2 at 3.79 to 3.95 and 2 at 4.44 to 4.46 Å)"}, "shortest_distances_of_other_pairs_Å": {"Sn–Sn": 3.45}, "lowest_mixture_of_other_formulas": [{"formula": "Cs2Au2SnSe4", "space_group": "Fddd", "share_of_atoms": 0.75, "formation_energy_eV_per_atom": -0.793, "structure_is_by_analogy": true}, {"formula": "SnSe2", "space_group": "P-3m1", "share_of_atoms": 0.25, "formation_energy_eV_per_atom": -0.443, "structure_is_from": "the Materials Project"}], "energy_above_that_mixture_meV_per_atom": 18}, "structure": {"cell": {"a": 14.27, "b": 7.828, "c": 7.651, "beta": 111.13}, "sites": [["Cs", "4i", 0.1538, 0, 0.7642], ["Au", "4g", 0, 0.2109, 0], ["Sn", "4i", 0.4199, 0, 0.623], ["Se", "4i", 0.3866, 0, 0.2665], ["Se", "8j", 0.1419, 0.2215, 0.2926]], "relaxed_in": "r²SCAN+rVV10", "before_relaxation": {"source": "a calculated one from the Alexandria database", "space_group": "C2/m", "cell": {"a": 14.629, "b": 8.001, "c": 8.16, "beta": 112.01}, "sites": [["Cs", "4i", 0.1566, 0, 0.7551], ["Au", "4g", 0, 0.2212, 0], ["Sn", "4i", 0.4276, 0, 0.6272], ["Se", "4i", 0.3819, 0, 0.2835], ["Se", "8j", 0.1336, 0.2255, 0.2909]]}}, "notes_on_the_results": {"notes": ["Through its 4 Se, Sn shares an edge with 1 Sn. That count leaves out Cs and Au.", "No moments survive from a start with parallel spins.", "The band gap is indirect, from a point near k = (0.01, 0, 0.2) to the zone-boundary point k = (0, 0, 0.5). At their nearest, the two edges' k-points lie 0.26 Å⁻¹ apart. The least direct gap lies at Γ. Here k is in the reciprocal axes of the conventional cell."], "on_the_method": {"known_error": "On compounds with a large volume per atom in our tests, it missed measured formation enthalpies by 0.06 eV per atom and volumes by 1.7% on average. Its competing phases and elements may have used any of our builds. Put on one zero, their energies agreed within 0.13 meV per atom in nine of ten, but about one magnetic run in fifty ended in another state."}}, "run_times": {"relaxation_and_ground_state": ["The learned potential PET-MAD, first guess at the structure, which DFT may not use (12 atoms): 12 s on 4 vCPUs (Intel Xeon).", "r²SCAN+rVV10 single point, 2 runs (12 atoms): 18 s (3×3×3 k-mesh, spin-polarised) and 19 s (24 k-points) on 4 vCPUs (Intel Xeon).", "r²SCAN+rVV10 single point (12 atoms, 100 k-points): 11 s on 16 vCPUs (Intel Xeon).", "r²SCAN+rVV10 relaxation (12 atoms, 3×3×3 k-mesh, 7 steps): 28 s on 16 vCPUs (Intel Xeon).", "r²SCAN+rVV10 single point with band energies, 2 runs (12 atoms, 24 k-points): 6 s (bands at 30 k-points) and 23 s (bands at 77 k-points) on 16 vCPUs.", "r²SCAN+rVV10 single point with band energies, 2 runs (12 atoms, 24 k-points): 25 s (bands at 10 k-points) and 31 s (bands at 22 k-points) on 4 vCPUs (Intel Xeon).", "r²SCAN+rVV10+SOC single point with band energies (12 atoms, 24 k-points, bands at 11 k-points): 10 s on 16 vCPUs (AMD EPYC).", "Together these used 28 vCPU-minutes."]}}